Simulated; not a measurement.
{"formula": "NbI5", "space_group": "P-1", "property": "relaxed structure and ground state", "method": {"name": "optB86b-vdW", "program": "VASP 6.6.1", "in_general": "The crystal is relaxed with density functional theory in VASP, a plane-wave PAW code, using optB86b-vdW, a nonlocal van der Waals functional, with spin. DFT starts from a learned potential's guess (PET-MAD or PET-OMat) where that lies near the starting structure, and from the starting structure too where the guess goes far. A few collinear magnetic orders are tried wherever a moment survives, and the relaxation keeps the starting symmetry unless such an order lowers it. All this is at 0 K, for perfectly ordered crystals, without zero-point energy, spin–orbit coupling or a Hubbard U. VASP gives the energies, forces and stresses, and our own optimiser moves the atoms and the cell, with the stress corrected for the finite cutoff.", "caveats": ["Spin–orbit coupling, which is left out, may narrow this gap. In our tests on 207 iodides, pooled over methods from PBE and r²SCAN to hybrids and G₀W₀, it took 0.2 eV off the gap in the median, and up to 0.5."]}, "structure": {"cell": {"a": 6.991, "b": 7.573, "c": 10.291, "alpha": 108.97, "beta": 90.89, "gamma": 116.34}, "sites": [["Nb", "2i", 0.1073, 0.2232, 0.2236], ["I", "2i", 0.0759, 0.8122, 0.5555], ["I", "2i", 0.129, 0.6098, 0.8503], ["I", "2i", 0.2496, 0.1916, 0.9535], ["I", "2i", 0.3195, 0.0034, 0.2498], ["I", "2i", 0.4642, 0.5953, 0.3382]], "relaxed_in": "optB86b-vdW", "starting_structure": "a measured one from the Crystallography Open Database", "before_relaxation": {"space_group": "P-1", "cell": {"a": 6.977, "b": 7.591, "c": 10.322, "alpha": 109.07, "beta": 90.93, "gamma": 116.17}, "sites": [["Nb", "2i", 0.1066, 0.2243, 0.2242], ["I", "2i", 0.0781, 0.8134, 0.5585], ["I", "2i", 0.1271, 0.6116, 0.8508], ["I", "2i", 0.2483, 0.1893, 0.9545], ["I", "2i", 0.3154, 0.0051, 0.2512], ["I", "2i", 0.4618, 0.5921, 0.3364]]}}, "values": {"volume_Å3_per_atom": 37.79, "density_g_per_cm3": 5.33, "formation_energy_eV_per_atom": -0.433, "band_gap_eV": 0.64, "least_direct_gap_eV": 0.75, "magnetic_order": "none"}, "measured": ["Measured at an unlisted temperature: a = 6.977 Å, b = 7.591 Å, c = 10.322 Å, α = 109.07°, β = 90.93° and γ = 116.17° (Zeitschrift für Naturforschung B 35, 12, 1980; COD 7221145). The relaxed volume is 0.4% smaller. In the measured cell, the relaxed fractional coordinates put every atom within 0.04 Å of its measured place."], "notes_on_the_results": {"notes": ["Relaxed NbI₅: space group P-1, 12 atoms in the primitive cell, 37.79 Å³ per atom, 5.33 g/cm³", "Neighbours: Nb has 6 I at 2.66 to 2.94 Å [NbI₆ octahedron, uneven bonds, angles 81 to 102°]. I1 has 1 Nb at 2.66 Å. I2 has 1 Nb at 2.71 Å. I3 has 2 Nb at 2.93 and 2.94 Å (99° apart). I4 has 1 Nb at 2.74 Å. I5 has 1 Nb at 2.66 Å.", "The strongest bonds, judged by their lengths, form separate Nb₂I₁₀ groups, and the shortest contact between those is I–I at 3.91 Å.", "Formation energy: −0.433 eV per atom, from bcc Nb (space group Im-3m) and solid I₂ (space group Cmce).", "Magnetism: no moments survive from a start with parallel spins.", "Band gap (optB86b-vdW): 0.64 eV, indirect, from Γ to a point near k = (0.33, 0.14, −0.34). The least direct gap is 0.75 eV, at a point near k = (0.03, −0.02, 0.07). Spin–orbit coupling, which is left out, may narrow this gap. In our tests on 207 iodides, pooled over methods from PBE and r²SCAN to hybrids and G₀W₀, it took 0.2 eV off the gap in the median, and up to 0.5. Here k is in the reciprocal axes of the conventional cell."]}, "run_times": {"this_calculation": ["VASP, optB86b-vdW single point, 2 runs (12 atoms): 89 s (12 k-points, spin-polarised, light settings) and 5.5 min (64 k-points) on 16 vCPUs (AMD EPYC).", "The learned potential PET-OMat, finite-difference Hessian to precondition DFT's relaxation, 2 runs (12 atoms): 9 to 12 s each on 4 vCPUs (AMD EPYC).", "VASP, optB86b-vdW relaxation, 2 runs (12 atoms): 9.8 min (60 k-points, 3 steps) and 17 min (24 k-points, 7 steps) on 16 vCPUs (AMD EPYC).", "VASP, optB86b-vdW single point with band energies (12 atoms, 60 k-points, bands at 227 k-points): 8.8 min on 16 vCPUs (AMD EPYC).", "Together these used 11 vCPU-hours."]}}